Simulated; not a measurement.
{"material": "amorphous SiO₂/largely crystalline HfO₂ with an oxide layer of 75% Zr and 25% Ga", "family": "dipole layers between amorphous silica and largely crystalline hafnia", "design": {"dopant": "Ga", "codopant": "Zr", "share": 75}, "added_cations_1e14_per_cm2": {"Ga": 1.81, "Zr": 5.44}, "method": "Learned potentials made this structure. NEP89 quenched the two films, and PET-MAD relaxed them, and then, with every mass set to 25 u, melted the middle of the stack at 5000 K, held it at 3200 K for 4.5 ps, cooled it to 1400 K in 9 ps and then to 100 K, and relaxed it. r²SCAN at 500 eV (PAW, Γ point, dipole correction) then relaxed it for up to 12 steps, towards 0.12 eV/Å. Atoms tagged 0 stayed where the potentials put them, and those tagged 2 moved as one body. The undoped stacks' and crystalline oxides' values were calculated beforehand in the DFT code, with the same PAW files. A threshold shift is the vacuum step of a blank, which is the same stack with a layer of HfO₂, less this stack's.", "check_against_measurements": "This method missed its check: for six elements, differences between mean shifts were 0.32 V off, where 0.25 was allowed and predicting no change gives 0.44. That supports a large change's direction, and not its size. The other quantities are unchecked. No measured shift was compared for Ga. No measured shift was compared for Zr.", "limits": "There is no silicon channel, gate metal or fixed charge, and the layer was put at the interface by hand. The potentials have no explicit long-range electrostatics. PET-MAD's energies favour large dipoles more than r²SCAN's do, so it probably exaggerates differences between layers. The slab's free faces can set its gap. The melt's height is fixed by an assumed volume for each oxide, which the added thickness mostly repeats.", "note": "This is one small glass. Its step scatters from glass to glass by 0.6 to 1.2 V, depending on the layer, so only the mean of many is a prediction. A state's shares are as the DFT code divides it among the atoms, and another division would give other shares.", "zero_of_the_shifts": "The blank only adds HfO₂ to HfO₂, which should shift nothing, yet its vacuum step lies 0.26 ± 0.05 V from that of the stack with no layer, for an unknown cause. So the zero of these shifts is unsure by about that much, and those from the blank were mostly more negative than the measured ones. This layer's mean shift is negative from the blank and positive from the stack with no layer, so the calculation doesn't show which way it moves a threshold.", "threshold_shift_of_all_cells_V": {"mean": -0.152, "standard_error": 0.068, "cells": 128, "mean_from_the_stack_with_no_layer": 0.113}, "r2SCAN": {"vacuum_step_hafnia_less_silica_eV": -1.186, "slab_gap_eV": 4.405, "highest_filled_state_shares": {"O": 0.95, "Si": 0.01, "Hf": 0.03, "Zr": 0.01, "Ga": 0.0}, "lowest_empty_state_shares": {"O": 0.39, "Si": 0.0, "Hf": 0.57, "Zr": 0.04, "Ga": 0.0}, "threshold_shift_V": -0.373, "largest_force_left_eV_per_angstrom": 0.058, "dopants": {"Ga": {"effective_coordination_number": 4.37, "oxygen_bond_angstrom": 1.882, "share_of_its_oxygens_on_Si": 0.44, "share_of_its_oxygens_on_Hf": 0.67}, "Zr": {"effective_coordination_number": 4.83, "oxygen_bond_angstrom": 2.05, "share_of_its_oxygens_on_Si": 0.22, "share_of_its_oxygens_on_Hf": 0.65}}, "Si_O_Si_bridges": 42, "oxygens_on_one_Si": 12, "O_O_bonds": 0}, "structure_from_the_learned_potentials": {"cell_angstrom": [10.5, 10.5, 29.0], "elements": "O O Si O O O O Si Si O O Si O O O Si O O Si Si Si O O Si O O O Si O O Si Si O O O O O Si Si O O O Si Si O O Si O O Si O O O O O O O O O Si O Si Si O O O O Si Si O O Si O Hf O Hf O Hf Hf O O Hf Hf O O O O Hf O O O O O O O Hf O Hf O Hf O Hf O O Hf O O Hf O O O Hf O Hf O O O O O Hf O O O Hf O O O O Hf Hf O Hf Hf Hf O O O Hf O O O O O Hf O O Zr O O O O Zr Zr Zr O O Ga Ga O O O O O Zr O O Zr", "tags": "01110100010100111001001000001100110001001010111011101010000110101111011111221112112122221122211211111212211122222222111112111212122112122221122211111111111111111111111", "positions_angstrom": [[2.293, 9.936, 7.171], [7.741, 0.654, 10.066], [4.067, 7.574, 11.437], [2.869, 4.854, 11.09], [10.026, 10.475, 7.376], [6.762, 5.253, 12.706], [7.614, 9.796, 6.067], [3.198, 8.731, 6.576], [0.568, 2.601, 8.644], [3.567, 1.481, 12.672], [9.346, 1.275, 5.279], [2.326, 0.549, 13.201], [1.461, 1.271, 8.651], [9.196, 4.045, 5.41], [5.672, 2.649, 12.167], [6.258, 6.086, 9.759], [6.768, 7.977, 12.858], [6.15, 9.936, 8.223], [1.002, 10.329, 8.07], [5.666, 9.113, 13.207], [3.392, 6.002, 7.452], [3.493, 7.612, 7.729], [4.545, 9.015, 12.022], [0.441, 7.893, 5.776], [5.853, 1.203, 6.261], [0.282, 7.858, 7.418], [1.754, 5.787, 7.519], [6.083, 5.442, 6.718], [7.535, 6.689, 10.624], [5.144, 0.555, 10.568], [0.398, 6.431, 8.228], [9.341, 2.633, 6.2], [6.276, 4.499, 10.061], [3.763, 2.673, 10.2], [2.081, 8.043, 5.504], [0.166, 2.857, 7.102], [4.703, 9.292, 6.094], [3.042, 4.033, 9.701], [6.062, 10.117, 6.606], [10.09, 9.16, 5.195], [2.456, 9.818, 17.069], [6.029, 2.026, 8.722], [2.042, 4.742, 12.53], [9.2, 10.286, 5.971], [0.806, 9.533, 9.476], [1.519, 3.748, 9.225], [0.577, 9.859, 11.047], [9.614, 5.577, 7.632], [9.968, 0.509, 11.336], [4.476, 1.81, 11.353], [9.723, 2.426, 9.529], [6.267, 6.156, 8.161], [4.245, 6.641, 12.713], [4.55, 5.86, 6.251], [1.92, 10.298, 11.823], [10.116, 6.56, 5.264], [7.469, 5.895, 5.945], [5.995, 3.833, 6.722], [8.076, 2.392, 7.179], [6.264, 0.581, 9.4], [2.56, 7.674, 10.865], [9.087, 5.544, 6.056], [8.952, 1.564, 10.652], [3.85, 4.76, 8.422], [0.147, 8.412, 11.644], [1.133, 6.129, 12.469], [4.993, 6.975, 10.243], [1.066, 7.146, 11.202], [6.465, 2.39, 7.204], [8.448, 2.673, 11.779], [0.446, 6.509, 9.824], [7.517, 6.709, 12.254], [6.476, 4.341, 20.207], [8.013, 3.486, 19.039], [4.65, 0.456, 21.796], [8.142, 1.718, 23.375], [3.014, 2.832, 16.674], [1.466, 5.895, 19.622], [10.24, 2.846, 13.99], [6.388, 2.869, 23.804], [3.239, 6.856, 19.263], [4.608, 8.463, 19.249], [9.888, 4.304, 22.272], [4.706, 0.051, 18.325], [4.65, 5.706, 21.79], [9.895, 0.428, 23.749], [1.139, 0.462, 21.791], [4.644, 6.966, 23.372], [2.807, 10.189, 14.513], [5.897, 6.864, 19.397], [9.898, 8.119, 23.802], [8.146, 8.434, 21.988], [4.647, 8.433, 21.983], [7.054, 1.622, 19.68], [5.842, 6.261, 15.378], [4.643, 1.718, 23.375], [7.159, 2.844, 17.211], [4.692, 5.113, 19.547], [9.447, 10.307, 15.661], [4.968, 5.315, 13.947], [0.94, 1.11, 13.862], [1.14, 1.719, 23.374], [0.095, 2.32, 15.951], [1.139, 3.186, 21.982], [1.142, 6.969, 23.368], [2.936, 9.456, 20.099], [7.935, 5.438, 18.176], [6.501, 6.671, 17.171], [6.399, 0.428, 23.746], [4.642, 3.18, 21.98], [2.892, 5.676, 23.734], [9.895, 9.556, 22.275], [8.138, 5.712, 21.791], [2.891, 4.299, 22.27], [8.14, 3.185, 21.984], [1.134, 5.709, 21.788], [8.064, 8.238, 18.699], [2.862, 4.463, 20.212], [9.936, 9.914, 20.119], [8.042, 10.241, 19.583], [0.172, 9.227, 17.581], [2.892, 8.116, 23.8], [5.166, 5.055, 17.563], [5.111, 1.224, 19.81], [9.501, 4.538, 20.097], [6.393, 5.676, 23.748], [10.365, 7.089, 19.697], [6.392, 8.118, 23.805], [1.256, 10.058, 19.102], [6.398, 9.552, 22.278], [8.15, 0.461, 21.793], [8.703, 1.607, 16.572], [8.531, 6.48, 19.796], [6.391, 4.303, 22.274], [6.188, 9.621, 20.202], [9.89, 2.87, 23.802], [2.892, 0.427, 23.742], [8.144, 6.966, 23.376], [2.891, 2.868, 23.8], [1.562, 1.419, 18.839], [9.535, 2.368, 18.261], [1.145, 8.436, 21.978], [9.889, 5.678, 23.744], [2.896, 9.552, 22.275], [5.463, 3.53, 14.84], [5.389, 1.132, 15.775], [4.96, 3.077, 16.838], [4.65, 2.91, 18.936], [0.96, 3.534, 12.572], [3.049, 4.625, 13.779], [7.94, 0.031, 17.624], [6.328, 1.812, 14.091], [4.314, 9.916, 16.22], [9.737, 6.605, 14.714], [8.264, 2.188, 14.56], [8.95, 6.664, 12.935], [6.999, 3.786, 11.509], [8.907, 8.937, 17.044], [8.369, 7.385, 16.107], [6.349, 0.084, 13.17], [1.124, 4.815, 18.043], [0.632, 7.982, 14.987], [5.138, 8.922, 14.709], [1.229, 2.914, 17.569], [5.134, 8.257, 17.312], [10.06, 4.677, 14.766], [0.942, 9.801, 15.616]]}, "structure_after_r2SCAN": {"cell_angstrom": [10.5, 10.5, 29.0], "elements": "O O Si O O O O Si Si O O Si O O O Si O O Si Si Si O O Si O O O Si O O Si Si O O O O O Si Si O O O Si Si O O Si O O Si O O O O O O O O O Si O Si Si O O O O Si Si O O Si O Hf O Hf O Hf Hf O O Hf Hf O O O O Hf O O O O O O O Hf O Hf O Hf O Hf O O Hf O O Hf O O O Hf O Hf O O O O O Hf O O O Hf O O O O Hf Hf O Hf Hf Hf O O O Hf O O O O O Hf O O Zr O O O O Zr Zr Zr O O Ga Ga O O O O O Zr O O Zr", "tags": "01110100010100111001001000001100110001001010111011101010000110101111011111221112112122221122211211111212211122222222111112111212122112122221122211111111111111111111111", "positions_angstrom": [[2.293, 9.936, 7.171], [7.759, 0.61, 10.028], [4.095, 7.478, 11.446], [2.911, 4.797, 11.076], [10.026, 10.475, 7.376], [6.791, 5.135, 12.628], [7.614, 9.796, 6.067], [3.198, 8.731, 6.576], [0.568, 2.601, 8.644], [3.629, 1.372, 12.638], [9.346, 1.275, 5.279], [2.431, 0.378, 13.134], [1.461, 1.271, 8.651], [9.196, 4.045, 5.41], [5.682, 2.577, 12.076], [6.257, 6.014, 9.744], [6.897, 7.874, 12.721], [6.15, 9.936, 8.223], [1.002, 10.329, 8.07], [5.794, 8.991, 13.106], [3.392, 6.002, 7.452], [3.493, 7.612, 7.729], [4.604, 8.919, 11.992], [0.441, 7.893, 5.776], [5.853, 1.203, 6.261], [0.282, 7.858, 7.418], [1.754, 5.787, 7.519], [6.083, 5.442, 6.718], [7.59, 6.543, 10.548], [5.133, 0.488, 10.518], [0.398, 6.431, 8.228], [9.341, 2.633, 6.2], [6.214, 4.422, 10.005], [3.728, 2.601, 10.157], [2.081, 8.043, 5.504], [0.166, 2.857, 7.102], [4.703, 9.292, 6.094], [3.05, 3.994, 9.678], [6.062, 10.117, 6.606], [10.09, 9.16, 5.195], [2.566, 9.476, 16.958], [6.029, 2.026, 8.722], [2.058, 4.601, 12.488], [9.2, 10.286, 5.971], [0.802, 9.495, 9.449], [1.518, 3.75, 9.212], [0.604, 9.79, 11.024], [9.614, 5.577, 7.632], [9.994, 0.448, 11.323], [4.472, 1.744, 11.296], [9.729, 2.397, 9.528], [6.267, 6.156, 8.161], [4.302, 6.541, 12.712], [4.55, 5.86, 6.251], [1.99, 10.209, 11.726], [10.116, 6.56, 5.264], [7.469, 5.895, 5.945], [5.995, 3.833, 6.722], [8.076, 2.392, 7.179], [6.273, 0.57, 9.385], [2.58, 7.572, 10.893], [9.087, 5.544, 6.056], [8.974, 1.496, 10.63], [3.85, 4.76, 8.422], [0.188, 8.349, 11.653], [1.134, 5.994, 12.455], [5.012, 6.912, 10.236], [1.082, 7.059, 11.216], [6.465, 2.39, 7.204], [8.437, 2.583, 11.751], [0.445, 6.47, 9.825], [7.591, 6.559, 12.177], [6.575, 3.963, 20.027], [8.107, 3.104, 18.874], [4.747, 0.034, 21.606], [8.239, 1.296, 23.185], [3.098, 2.455, 16.526], [1.573, 5.528, 19.456], [10.326, 2.609, 13.889], [6.485, 2.447, 23.614], [3.348, 6.472, 19.11], [4.698, 8.091, 19.093], [9.985, 3.882, 22.082], [4.813, -0.225, 18.152], [4.746, 5.284, 21.6], [9.992, 0.006, 23.559], [1.236, 0.04, 21.601], [4.741, 6.544, 23.182], [2.923, 9.963, 14.398], [5.995, 6.501, 19.24], [9.994, 7.697, 23.612], [8.242, 8.012, 21.798], [4.744, 8.011, 21.793], [7.139, 1.248, 19.52], [5.922, 6.073, 15.257], [4.74, 1.296, 23.185], [7.262, 2.505, 17.058], [4.786, 4.746, 19.374], [9.554, 9.991, 15.473], [5.007, 5.137, 13.87], [1.05, 0.92, 13.797], [1.236, 1.297, 23.183], [0.165, 2.046, 15.845], [1.236, 2.764, 21.792], [1.238, 6.547, 23.178], [3.042, 9.095, 19.922], [8.038, 5.071, 18.011], [6.623, 6.371, 17.056], [6.496, 0.006, 23.556], [4.739, 2.758, 21.79], [2.988, 5.254, 23.544], [9.992, 9.134, 22.085], [8.235, 5.29, 21.601], [2.987, 3.877, 22.079], [8.236, 2.763, 21.794], [1.23, 5.287, 21.598], [8.149, 7.846, 18.491], [2.947, 4.063, 20.018], [10.016, 9.52, 19.943], [8.126, 9.867, 19.39], [0.246, 8.957, 17.423], [2.989, 7.694, 23.61], [5.271, 4.735, 17.391], [5.198, 0.894, 19.661], [9.61, 4.151, 19.916], [6.49, 5.254, 23.558], [10.471, 6.716, 19.532], [6.489, 7.696, 23.615], [1.347, 9.724, 18.967], [6.495, 9.13, 22.087], [8.247, 0.039, 21.603], [8.796, 1.258, 16.417], [8.643, 6.096, 19.625], [6.488, 3.881, 22.084], [6.283, 9.238, 20.011], [9.987, 2.448, 23.612], [2.989, 0.005, 23.552], [8.241, 6.544, 23.186], [2.988, 2.446, 23.61], [1.673, 1.081, 18.726], [9.609, 1.928, 18.145], [1.241, 8.014, 21.788], [9.986, 5.256, 23.554], [2.992, 9.13, 22.085], [5.538, 3.344, 14.735], [5.497, 0.902, 15.595], [5.046, 2.755, 16.692], [4.754, 2.578, 18.771], [1.017, 3.363, 12.454], [3.063, 4.484, 13.735], [7.998, -0.334, 17.434], [6.432, 1.668, 13.945], [4.429, 9.667, 16.116], [9.912, 6.345, 14.563], [8.374, 1.947, 14.447], [9.031, 6.434, 12.82], [7.008, 3.701, 11.409], [9.002, 8.616, 16.848], [8.511, 7.059, 15.927], [6.471, -0.043, 13.011], [1.207, 4.477, 17.87], [0.809, 7.714, 14.86], [5.333, 8.76, 14.617], [1.327, 2.568, 17.445], [5.228, 7.949, 17.178], [10.215, 4.426, 14.678], [1.06, 9.524, 15.5]]}, "run_times": ["melt and quench of 2 cells with the learned potential PET-MAD, 64 runs (167 atoms): 3,161 to 8,061 s each on 4 vCPUs (AMD EPYC).", "r²SCAN relaxation, 128 runs (167 atoms): 102 to 1,540 s each on 16 vCPUs (AMD EPYC, Intel Xeon).", "HSE06 single point, 4 runs (167 atoms): 429 to 644 s each on 16 vCPUs (AMD EPYC)."]}